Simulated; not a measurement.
{"formula": "Y4Ir2In5", "space_group": "P2/m", "property": "Mössbauer parameters", "of": {"nucleus": "193Ir"}, "method": {"name": "r²SCAN", "program": "dft", "known_error": "These runs use's own PAW data, which differ from the ground state's."}, "notes": ["Spin–orbit coupling is left out, which can move the gradients at and beside Ir and In. In our tests it moved some heavy elements' by next to nothing, and Bi's in Bi₂Se₃ by over half."], "structure": {"cell": {"a": 7.671, "b": 3.627, "c": 9.631, "beta": 94.22}, "sites": [["Y", "2m", 0.282, 0, 0.5552], ["Y", "2m", 0.3277, 0, 0.1472], ["Ir", "2n", 0.4248, 0.5, 0.3581], ["In", "1b", 0, 0.5, 0], ["In", "2n", 0.0494, 0.5, 0.3222], ["In", "2n", 0.3219, 0.5, 0.846]], "relaxed_in": "r²SCAN", "starting_structure": "a calculated one from the Alexandria database"}, "values": {"sites": {"Ir": {"isomer_shift_mm_per_s": 1.5, "quadrupole_splitting_mm_per_s": 5.01, "Vzz_1e21_V_per_m2": 32.3, "asymmetry": 0.21, "Vzz_axis": "along b"}}}, "ground_state": {"method": "r²SCAN", "program": "dft", "energy_above_hull_meV_per_atom": 60, "magnetic_order": "none"}, "notes_on_the_results": {"notes": ["The parameters are for atoms at rest. Velocities are for the γ ray of 73 keV. The splitting has the sign of eQVzz, for the ground level's tabulated quadrupole moment Q of +751 mb (Stone, IAEA, INDC(NDS)-0833, 2021).", "By Löwdin's projections in the DFT code, Ir's d orbitals hold 8.16 electrons, and dxy + dx²−y² − (dxz + dyz)/2 − dz² is −0.03, with z along the axis of Vzz. These counts move charge from anions to cations, so they compare only between sites with like neighbours, and to about 0.03 electron. A positive imbalance makes Vzz more positive, but uneven p orbitals, which aren't counted, often outweigh it.", "The isomer shift is against Ir metal, from the density at the nucleus by a straight line that is fitted to the measured shifts of 7 sites. So few sites make the known error itself unsure, and five of them are complex ions, which we calculated in salts of our own choice."]}, "run_times": {"this_property": ["r²SCAN single point with electric field gradients (11 atoms, 720 k-points): 43 s on 4 vCPUs (AMD EPYC).", "r²SCAN single point with electric field gradients on a coarser k-mesh as a check (11 atoms, 320 k-points): 59 s on 4 vCPUs (Intel Xeon).", "r²SCAN single point (11 atoms, 320 k-points): 18 s on 16 vCPUs (AMD EPYC).", "Together these used 12 vCPU-minutes."]}}